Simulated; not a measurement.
{"formula": "CaCoO3", "space_group": "P2_1/m", "property": "relaxed structure and formation energy", "method": {"name": "r²SCAN+U (U = 2.3 eV on Co)", "program": "dft", "known_error": "On oxides and halides with a U in our tests, it missed measured formation enthalpies by 0.03 eV per atom and volumes by 1% on average. Its competing phases and elements may have used any of our builds. Put on one zero, their energies agreed within 0.13 meV per atom in nine of ten, but about one magnetic run in fifty ended in another state."}, "notes": ["A learned potential took the relaxation's first steps, and DFT finished it. No distortion of lower symmetry was looked for, except any that an order of spins or orbitals brings, so the crystal may be unstable against one.", "The hull is built from a list of measured and predicted phases of these elements, in the same method. Most of those were relaxed by a learned potential and then loosely by DFT, which in a few left the potential's cell as it was.", "The energies of the metals with a U, and of O₂, F₂ and Cl₂, each have a shift that is fitted to measured formation enthalpies.", "A label such as O1 counts that element's sites, in the structure's order.", "The formation energy is relative to fcc Ca, Co's fitted energy and O₂'s fitted energy.", "Its gap is called direct or indirect in the zone of the magnetic cell, which is twice as large as the crystal's primitive cell and folds its bands.", "In our tests on oxides, the gap in r²SCAN with a U missed measured ones by 0.5 eV on average, and was about as often too wide as too narrow.", "r²SCAN+U can choose the wrong magnetic order, or give one to a crystal that really has none.", "With a U, an order of the d orbitals can distort a crystal far more than it really does."], "caution": "Some of these results are doubtful; see the notes after them.", "structure": {"cell": {"a": 2.922, "b": 7.032, "c": 5.034, "beta": 105.77}, "sites": [["Ca", "2e", 0.2517, 0.25, 0.5039], ["Co", "2a", 0, 0, 0], ["O", "2e", 0.9248, 0.25, 0.8723], ["O", "4f", 0.3719, 0.5465, 0.7535]], "relaxed_in": "r²SCAN+U (U = 2.3 eV on Co)", "before_relaxation": {"source": "a calculated one from the Alexandria database", "space_group": "Cmcm", "cell": {"a": 2.963, "b": 9.763, "c": 7.097}, "sites": [["Ca", "4c", 0, 0.2515, 0.25], ["Co", "4a", 0, 0, 0], ["O", "4c", 0, 0.9357, 0.25], ["O", "8f", 0, 0.3766, 0.546]]}}, "values": {"formation_energy_eV_per_atom": -1.893, "energy_above_hull_meV_per_atom": 100, "band_gap_eV": 1.23, "gap_is_direct": false, "least_direct_gap_eV": 1.29, "density_g_per_cm3": 4.9, "volume_Å3_per_atom": 9.96, "magnetic_order": "antiferromagnetic", "kind_of_order_is_decided_in_this_method": true, "net_moment_μB_per_formula_unit": 0.0, "dimensions_of_bonding": 3, "is_polar": false, "nearest_neighbours_Å": {"Co–O": 1.86, "Ca–O": 2.31}, "neighbours": {"Ca": "8 O at 2.31 to 2.41 Å [1 more O at 3.06 Å]", "Co": "6 O (2 at 1.86, 2 at 1.89 and 2 at 1.94 Å) [CoO₆ octahedron, angles 81 to 99°]", "O1": "2 Co at 1.86 Å (141° apart) and 2 Ca at 2.31 Å", "O2": "2 Co at 1.89 and 1.94 Å (99° apart) and 3 Ca (1 at 2.39, 1 at 2.40 and 1 at 2.41 Å)"}, "shortest_distances_of_other_pairs_Å": {"Ca–Ca": 2.92, "Co–Co": 2.92, "Ca–Co": 3.01}, "lowest_mixture_of_other_formulas": [{"formula": "CaCo2O4", "space_group": "Pmmn", "share_of_atoms": 0.7, "formation_energy_eV_per_atom": -1.879, "structure_is_from": "the Materials Project"}, {"formula": "CaO2", "space_group": "C2/c", "share_of_atoms": 0.3, "formation_energy_eV_per_atom": -2.259, "structure_is_from": "OQMD"}], "energy_above_that_mixture_meV_per_atom": 100}, "notes_on_the_results": {"notes": ["The crystal's relaxation began in space group Cmcm with 10 atoms in the primitive cell, and didn't keep that symmetry.", "Through its 8 O, Ca shares faces with 2 Ca, edges with 4 Ca and 6 Co, and corners with 4 Co. Through its 6 O, Co shares edges with 6 Ca and 2 Co, and corners with 4 Ca and 2 Co (Co–O–Co 141°).", "Another structure of this formula, one from Alexandria in space group P-1, is level with the crystal, and its volume is about 14% larger.", "Occupations of the d shells' natural orbitals, out of 1 for each spin, with U = 2.3 eV on Co: Co, majority 1.00, 0.99 × 2, 0.54, 0.51 and minority 0.99, 0.98, 0.48, 0.35, 0.28.", "The electrons with a U may settle in several states, and this is the lowest that a search found in this cell. The orbitals with a U have less symmetry than the starting structure, and the atoms were free to follow."]}, "run_times": {"relaxation_and_ground_state": ["The learned potential PET-OMat, first guess at the structure, which DFT may not use (10 atoms): 7 s on 4 vCPUs (Intel Xeon).", "r²SCAN+U single point, 17 runs: from 9 s to 30 s (both of those: 10 atoms, 96 k-points, spin-polarised) on 4 vCPUs, summing to 4.8 min.", "r²SCAN+U single point, 18 runs (spin-polarised): from 7 s (20 atoms, 90 k-points, light settings) to 22 s (20 atoms, 144 k-points, light settings) on 16 vCPUs, summing to 3.6 min.", "r²SCAN+U search for the lowest filling of the orbitals, 4 runs (spin-polarised, light settings): from 13 s (20 atoms, 12 k-points) to 3.5 min (10 atoms, 24 k-points) on 4 vCPUs, summing to 7.2 min.", "r²SCAN+U relaxation, 8 runs (spin-polarised): from 9 s (10 atoms, 180 k-points, 4 steps) to 42 s (20 atoms, 210 k-points, 6 steps) on 16 vCPUs, summing to 2.8 min.", "r²SCAN+U single point with band energies, 4 runs (20 atoms, 210 k-points, spin-polarised): from 18 s (bands at 30 k-points) to 26 s (bands at 124 k-points) on 16 vCPUs (AMD EPYC), summing to 87 s.", "Together these used 2.9 vCPU-hours."]}}